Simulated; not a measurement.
{"formula": "CuZnAuO4", "space_group": "Imma", "property": "orbital make-up of the electronic states", "method": {"name": "r²SCAN+U (U = 3 eV on Cu), with Löwdin's projections of the states", "program": "our DFT code", "known_error": "In our tests on eleven compounds of Cr to Ni, VASP's U, which acts on other orbitals than our DFT code's, gave the d states 1 to 9 points more of the valence edge, in one made the lowest empty state another band's, and moved the d states' centre up by up to 0.4 eV and the anion's p down by up to 0.6 in the five where those were compared, while another choice of orbitals often changes a share by 10 to 60% of itself."}, "notes": ["Our DFT code projects the states on free atoms' orbitals, made orthogonal by Löwdin's method, and our own script averages over energy, so counts and shares are approximate.", "A shell's centre is the mean energy of the middle 80% of its filled states, over all its element's atoms, and its marks are the means around their 10% and 90% points. Its count includes its share of the bonds, so a formally empty shell has one too.", "What a shell has below the lowest energy that is counted, as in the 2s bands of N, O and F, is left out, so its count can be short.", "In our tests against measurement (in arXiv:1505.05245 and arXiv:2007.11150), r²SCAN put the d states of Zn and Cd 1.6 to 3.2 eV too high.", "Energies are from the valence-band top, and states are counted down to −12 eV, or −17 for Zn 3d. A shell may have gaps between its marks, so its centre is a mean and needn't be a level. Weight in a distant band can pull a mark far out, and the centre too.", "The U lowers the filled states of the shell that it acts on and raises the empty ones, so these figures depend on its size.", "The shares of the highest filled and the lowest empty state are means over any states that are degenerate with them. Those within 0.3 eV can differ, since a flatter band nearby can outweigh that state.", "The rest of the states lies in shells that aren't named, such as most elements' outer s, or in no orbital, as between the atoms. Most metals' empty p shells aren't projected on, so their neighbours' counts and shares take in part of that weight.", "These states are calculated without spin–orbit coupling, which would split Au 5d.", "The remaining notes are on the crystal's structure and ground state.", "r²SCAN+U puts Cu's and Ag's filled d levels too high, so such a compound's gap is typically 0.8 to 1.5 eV too narrow, and can close."], "structure": {"cell": {"a": 5.449, "b": 5.792, "c": 11.429}, "sites": [["Cu", "4c", 0.25, 0.25, 0.25], ["Zn", "4e", 0, 0.25, 0.6459], ["Au", "4a", 0, 0, 0], ["O", "8h", 0, 0.0378, 0.2638], ["O", "8i", 0.2422, 0.25, 0.9716]], "relaxed_in": "r²SCAN+U (U = 3 eV on Cu)", "starting_structure": "a calculated one from the Alexandria database"}, "values": {"filled_shells": {"Cu 3d": {"electrons_per_atom": 9.0, "centre_eV": -4.54, "lower_mark_eV": -6.3, "upper_mark_eV": -2.4}, "Zn 3d": {"electrons_per_atom": 9.9, "centre_eV": -5.12, "lower_mark_eV": -6.4, "upper_mark_eV": -3.1}, "Au 5d": {"electrons_per_atom": 8.7, "centre_eV": -3.91, "lower_mark_eV": -6.9, "upper_mark_eV": -1.0}, "O 2p": {"electrons_per_atom": 5.1, "centre_eV": -3.38, "lower_mark_eV": -6.7, "upper_mark_eV": -0.8}}, "shares_within_0.3_eV_of_the_valence_band_top_percent": {"O 2p": 68, "Au 5d": 26, "Zn 3d": 2, "Cu 3d": 1, "the rest": 3}, "shares_within_0.3_eV_of_the_conduction_band_bottom_percent": {"O 2p": 48, "Cu 3d": 39, "Au 5d": 2, "Zn 3d": 1, "the rest": 10}, "shares_of_the_highest_filled_state_percent": {"O 2p": 68, "Au 5d": 28, "Zn 3d": 1, "the rest": 4}, "shares_of_the_lowest_empty_state_percent": {"O 2p": 46, "Cu 3d": 39, "Au 5d": 2, "Zn 3d": 2, "the rest": 11}}, "ground_state": {"method": "r²SCAN+U", "program": "our DFT code", "energy_above_hull_meV_per_atom": 118, "magnetic_order": "none"}, "run_times": {"this_property": ["Our DFT code, r²SCAN+U single point with density of states (14 atoms, 6×6×6 k-mesh, 11×11×11 k-mesh for the density of states): 27 s on 16 vCPUs (Intel Xeon)."]}}